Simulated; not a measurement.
{"formula": "Hf2TaN4", "space_group": "Fd-3m", "property": "relaxed structure and formation energy", "method": {"name": "r²SCAN", "program": "dft", "known_error": "On compounds other than oxides and halides in our tests, it missed measured formation enthalpies by 0.06 eV per atom and volumes by 1.6% on average. Its competing phases and elements may have used any of our builds. Put on one zero, their energies agreed within 0.13 meV per atom in nine of ten, but about one magnetic run in fifty ended in another state."}, "notes": ["A learned potential took the relaxation's first steps, and DFT finished it. No distortion of lower symmetry was looked for, except any that an order of spins or orbitals brings, so the crystal may be unstable against one.", "The values with spin–orbit coupling rest on a further run, with no atom moved. All the others leave it out.", "The hull is built from a list of measured and predicted phases of these elements, in the same method. Most of those were relaxed by a learned potential and then loosely by DFT, which in a few left the potential's cell as it was.", "In our tests the cohesive energies of 22 transition metals missed by 0.4 eV per atom on average, and a compound carries its elements' errors in proportion.", "The states at the Fermi level are averaged over about 0.1 eV.", "The formation energy is relative to hcp Hf, bcc Ta and N₂ molecules.", "Our list of phases has no other structure of this formula, so none was compared."], "values": {"formation_energy_eV_per_atom": -1.582, "energy_above_hull_meV_per_atom": 104, "cohesive_energy_eV_per_atom": 7.27, "band_gap_eV": 0.0, "states_at_fermi_level_per_eV_per_atom": 0.39, "unenhanced_sommerfeld_coefficient_mJ_per_K2_per_mol_of_atoms": 0.92, "density_g_per_cm3": 11.08, "volume_Å3_per_atom": 12.72, "magnetic_order": "none", "formation_energy_with_spin_orbit_eV_per_atom": -1.577, "band_gap_with_spin_orbit_eV": 0.0, "states_at_fermi_level_with_spin_orbit_per_eV_per_atom": 0.4, "dimensions_of_bonding": 3, "is_polar": false, "nearest_neighbours_Å": {"Ta–N": 1.98, "Hf–N": 2.21}, "neighbours": {"Hf": "6 N at 2.21 Å, 6 Hf at 3.16 Å and 6 Ta at 3.70 Å [HfN₆ octahedron]", "Ta": "4 N at 1.98 Å and 12 Hf at 3.70 Å [TaN₄ tetrahedron]", "N": "1 Ta at 1.98 Å and 3 Hf at 2.21 Å"}, "shortest_distances_of_other_pairs_Å": {"Ta–Ta": 3.87}, "lowest_mixture_of_other_formulas": [{"formula": "Hf3N4", "space_group": "Pnma", "share_of_atoms": 0.667, "formation_energy_eV_per_atom": -1.873, "structure_is_from": "the Materials Project"}, {"formula": "Ta3N5", "space_group": "Cmcm", "share_of_atoms": 0.191, "formation_energy_eV_per_atom": -1.274, "structure_is_from": "the Materials Project"}, {"formula": "TaN", "space_group": "P-62m", "share_of_atoms": 0.143, "formation_energy_eV_per_atom": -1.359, "structure_is_from": "the Materials Project"}], "energy_above_that_mixture_meV_per_atom": 104}, "structure": {"origin_choice": 2, "cell": {"a": 8.93}, "sites": [["Hf", "16c", 0, 0, 0], ["Ta", "8b", 0.375, 0.375, 0.375], ["N", "32e", 0.2471, 0.2471, 0.2471]], "relaxed_in": "r²SCAN", "before_relaxation": {"source": "a calculated one from the Alexandria database", "space_group": "Fd-3m", "origin_choice": 2, "cell": {"a": 8.967}, "sites": [["Hf", "16c", 0, 0, 0], ["Ta", "8b", 0.375, 0.375, 0.375], ["N", "32e", 0.2467, 0.2467, 0.2467]]}}, "notes_on_the_results": {"notes": ["Through its 6 N, Hf shares edges with 6 Hf, and corners with 6 Ta. Through its 4 N, Ta shares corners with 12 Hf.", "No lower state came from starting with parallel spins."]}, "run_times": {"relaxation_and_ground_state": ["The learned potential PET-MAD, first guess at the structure, which DFT may not use (14 atoms): 11 s on 4 vCPUs (Intel Xeon).", "r²SCAN single point, 3 runs (14 atoms): from 7 s (6×6×6 k-mesh, light settings) to 14 s (6×6×6 k-mesh, spin-polarised, light settings) on 4 vCPUs (Intel Xeon), summing to 32 s.", "r²SCAN single point, 2 runs (14 atoms): 4 s (8×8×8 k-mesh) and 19 s (6×6×6 k-mesh, spin-polarised, light settings) on 16 vCPUs.", "r²SCAN relaxation (14 atoms, 6×6×6 k-mesh, 5 steps): 17 s on 4 vCPUs (Intel Xeon Platinum 8488C).", "r²SCAN single point with band energies (14 atoms, 7×7×7 k-mesh, bands at 68 k-points): 14 s on 4 vCPUs (Intel Xeon 6975P-C).", "r²SCAN single point with density of states (14 atoms, 5×5×5 k-mesh, 10×10×10 k-mesh for the density of states): 7 s on 4 vCPUs (AMD EPYC 9R45).", "r²SCAN+SOC single point with density of states (14 atoms, 5×5×5 k-mesh, 10×10×10 k-mesh for the density of states): 32 s on 4 vCPUs (Intel Xeon 6975P-C).", "Together these used 14 vCPU-minutes."]}}